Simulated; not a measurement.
{"formula": "CuZnP2O7", "space_group": "P-1", "property": "orbital make-up of the electronic states", "method": {"name": "r²SCAN+U (U = 3 eV on Cu), with Löwdin's projections of the states", "program": "our DFT code", "known_error": "In our tests on eleven compounds of Cr to Ni, VASP's U, which acts on other orbitals than our DFT code's, gave the d states 1 to 9 points more of the valence edge, in one made the lowest empty state another band's, and moved the d states' centre up by up to 0.4 eV and the anion's p down by up to 0.6 in the five where those were compared, while another choice of orbitals often changes a share by 10 to 60% of itself."}, "notes": ["Our DFT code projects the states on free atoms' orbitals, made orthogonal by Löwdin's method, and our own script averages over energy, so counts and shares are approximate.", "A shell's centre is the mean energy of the middle 80% of its filled states, over all its element's atoms, and its marks are the means around their 10% and 90% points. Its count includes its share of the bonds, so a formally empty shell has one too.", "What a shell has below the lowest energy that is counted, as in the 2s bands of N, O and F, is left out, so its count can be short.", "In our tests against measurement (in arXiv:1505.05245 and arXiv:2007.11150), r²SCAN put the d states of Zn and Cd 1.6 to 3.2 eV too high.", "Energies are from the valence-band top, and states are counted down to −12 eV, or −17 for Zn 3d. A shell may have gaps between its marks, so its centre is a mean and needn't be a level. Weight in a distant band can pull a mark far out, and the centre too.", "The U lowers the filled states of the shell that it acts on and raises the empty ones, so these figures depend on its size.", "The shares of the highest filled and the lowest empty state are means over any states that are degenerate with them. Those within 0.3 eV can differ, since a flatter band nearby can outweigh that state.", "The rest of the states lies in shells that aren't named, such as most elements' outer s, or in no orbital, as between the atoms. Most metals' empty p shells aren't projected on, so their neighbours' counts and shares take in part of that weight.", "The remaining notes are on the crystal's structure and ground state.", "In our tests on ten oxides and oxychlorides of divalent Cu, the gap in r²SCAN with a U missed measured ones by 0.4 eV on average, and was from 1.0 too narrow to 0.4 too wide.", "r²SCAN+U can choose the wrong magnetic order, or give one to a crystal that really has none."], "caution": "The crystal's structure or ground state is in some doubt; see the notes after the results.", "values": {"filled_shells": {"Cu 3d": {"electrons_per_atom": 9.2, "centre_eV": -3.0, "lower_mark_eV": -5.4, "upper_mark_eV": -1.1}, "Zn 3d": {"electrons_per_atom": 10.0, "centre_eV": -4.11, "lower_mark_eV": -5.5, "upper_mark_eV": -2.2}, "P 3p": {"electrons_per_atom": 1.1, "centre_eV": -5.57, "lower_mark_eV": -9.2, "upper_mark_eV": -2.1}, "O 2p": {"electrons_per_atom": 5.1, "centre_eV": -3.22, "lower_mark_eV": -7.2, "upper_mark_eV": -0.6}}, "shares_within_0.3_eV_of_the_valence_band_top_percent": {"O 2p": 87, "Cu 3d": 8, "Zn 3d": 2, "the rest": 2}, "shares_within_0.3_eV_of_the_conduction_band_bottom_percent": {"Cu 3d": 72, "O 2p": 21, "P 3p": 1, "the rest": 6}, "shares_of_the_highest_filled_state_percent": {"O 2p": 89, "Cu 3d": 7, "Zn 3d": 2, "the rest": 2}, "shares_of_the_lowest_empty_state_percent": {"Cu 3d": 73, "O 2p": 19, "P 3p": 2, "the rest": 7}}, "structure": {"cell": {"a": 6.081, "b": 6.286, "c": 7.078, "alpha": 69.54, "beta": 76.26, "gamma": 80.81}, "sites": [["Cu", "2i", 0.1605, 0.0937, 0.2774], ["Zn", "2i", 0.4406, 0.2846, 0.6999], ["P", "2i", 0.0988, 0.6396, 0.1738], ["P", "2i", 0.3426, 0.7898, 0.7349], ["O", "2i", 0.1001, 0.3952, 0.3097], ["O", "2i", 0.1322, 0.246, 0.8682], ["O", "2i", 0.1547, 0.9498, 0.6417], ["O", "2i", 0.2338, 0.785, 0.2348], ["O", "2i", 0.2485, 0.6231, 0.9553], ["O", "2i", 0.4572, 0.6301, 0.6138], ["O", "2i", 0.4887, 0.0675, 0.2425]], "relaxed_in": "r²SCAN+U (U = 3 eV on Cu)", "starting_structure": "a calculated one from the Alexandria database"}, "ground_state": {"method": "r²SCAN+U", "program": "our DFT code", "energy_above_hull_meV_per_atom": 10, "magnetic_order": "antiferromagnetic"}, "notes_on_the_results": {"notes": ["The remaining notes are on the crystal's structure and ground state.", "The crystal lies 10 meV per atom above another structure of this formula, one from the Materials Project in space group P-1 too but with its atoms arranged differently.", "The electrons with a U may settle in several states, and this is the lowest that a search found in this cell."]}, "run_times": {"this_property": ["Our DFT code, r²SCAN+U single point with density of states (44 atoms, 48 k-points, 441-point k-mesh for the density of states, spin-polarised): 3.3 min on 16 vCPUs (AMD EPYC)."]}}